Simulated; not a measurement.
{"formula": "BaZnSnS4", "space_group": "Fdd2", "property": "point defect", "of": {"defect": "Ba vacancy", "site": ["Ba", "8a", 0, 0, 0.5]}, "method": {"name": "HSE06 supercell at one k-point, with the atoms held where r²SCAN+rVV10 left them after a search in PBEsol, and corrected for its size", "program": "VASP 6.6.1, with our DFT code for the band gap and the permittivities, and pydefect 0.10.1 for the correction"}, "notes": ["Charges from +4 to −2 were calculated, in a supercell of 56 atoms whose images lie 12.4 Å apart. There, at one mean-value k-point, away from Γ, VASP relaxed 59 defect structures with PBEsol, and then, with r²SCAN+rVV10, the best at each charge that the defect held. A relaxation stops, often at its first step in the second functional, once it is predicted to gain under 4 meV more in the first or 8 meV in the second, and that gain is counted. One that runs out of steps may have up to 50 meV left. The size correction (after Kumagai and Oba) uses a static permittivity of 7.5 to 9.1 by axis. Of three sites it is on the one that is lowest at a charge of −2, by 0.01 and 0.05 eV in PBEsol. Its other charges were started only there, and on another site its levels may differ.", "Only the nearest neighbours are listed, so longer bonds may be left out.", "The remaining notes are on the crystal's structure and ground state.", "The gap in r²SCAN+rVV10 is typically 20 to 30% too narrow, by our tests."], "caution": "Some of these results are doubtful; see the notes after them.", "values": {"host_band_gap_eV": 3.42, "stable_charges": null, "transition_levels": [{"charges": "+4/+2", "above_valence_band_eV": 0.44, "below_conduction_band_eV": 2.97}, {"charges": "+2/0", "above_valence_band_eV": null, "below_conduction_band_eV": null}, {"charges": "0/-2", "above_valence_band_eV": 1.22, "below_conduction_band_eV": 2.19}]}, "structure": {"cell": {"a": 21.391, "b": 21.868, "c": 12.689}, "sites": [["Ba", "8a", 0, 0, 0.0034], ["Ba", "8a", 0, 0, 0.5], ["Ba", "16b", 0.001, 0.2482, 0.0019], ["Zn", "16b", 0.0723, 0.1253, 0.2143], ["Zn", "16b", 0.1115, 0.1246, 0.7501], ["Sn", "16b", 0.0701, 0.375, 0.2917], ["Sn", "16b", 0.1132, 0.3757, 0.752], ["S", "16b", 0.0277, 0.3759, 0.6327], ["S", "16b", 0.0327, 0.124, 0.8718], ["S", "16b", 0.0457, 0.1261, 0.3886], ["S", "16b", 0.0482, 0.3742, 0.1083], ["S", "16b", 0.1248, 0.4573, 0.3776], ["S", "16b", 0.1263, 0.4569, 0.8791], ["S", "16b", 0.125, 0.0431, 0.1294], ["S", "16b", 0.1245, 0.0432, 0.6266]], "relaxed_in": "r²SCAN+rVV10", "starting_structure": "a measured one from the Crystallography Open Database"}, "ground_state": {"method": "r²SCAN+rVV10", "program": "our DFT code", "energy_above_hull_meV_per_atom": 10, "magnetic_order": "none"}, "notes_on_the_results": {"notes": ["VASP then ran HSE06 on seven of the defect's structures and on the perfect cell, with the atoms held. Those are the states that were stable in r²SCAN or might become so, and the hybrid hasn't tested any other charge. The valence-band top is the perfect cell's highest level, moved by r²SCAN's step from its k-point to the true top, and the gap of 3.4 eV is HSE06's by our DFT code. These values leave out spin–orbit coupling, which narrows the ground state's gap by 0.02 eV.", "A hybrid can put a charge's structures and spins in another order than r²SCAN+rVV10 does, and tends to favour bonds between anions. So any other one that r²SCAN+rVV10 had relaxed was to be repeated too, if by r²SCAN+rVV10's differences of energy it would come within 0.2 eV of being stable in HSE06, within 0.5 eV at a charge that HSE06 hadn't yet run, or within 0.8 eV where it has more such bonds than r²SCAN+rVV10's choice. That added one run, at a charge of 0, but that changes none of the stable states. Two further states at a charge of +1 were left out, since r²SCAN+rVV10 holds their carriers only loosely. One of them may be stable all the same.", "As the Fermi level rises through the gap, the defect's charge seems to go from +4 to +2, then 0, then −2. (+4/+2) lies 0.44 eV above the valence-band top and 2.97 eV below the conduction-band bottom. It takes more than one electron at once (negative U), and there the charge +3 lies 0.68 eV higher. (+2/0) isn't settled: at a charge of +1, no state was found that holds its electron, but with a calculated band mass of 0.44 free-electron masses that would be bound too tightly for a hydrogen-like model. Whatever that state's energy, the charges +2 and 0 cross 0.45 eV above the valence-band top and 2.97 eV below the conduction-band bottom. The charge of 0 may not be stable at all, since the state at a charge of +1 may lie lower. (0/−2) lies 1.22 eV above the valence-band top and 2.19 eV below the conduction-band bottom. It takes more than one electron at once (negative U), and there the charge −1 lies 0.53 eV higher.", "At a charge of −2, its 8 nearest S (at first 3.25 Å away) move by under 0.05 Å on average. At a charge of 0, one S atom nearby moves 1.7 Å towards the site, and then has 1 S at 2.05 Å and 1 Sn at 2.50 Å. At a charge of +2, one S atom nearby moves 3.0 Å, into the empty site, and then has 2 S at 2.06 to 2.09 Å. At a charge of +4, one S atom nearby moves 4.3 Å, into the empty site, and then has 2 S at 2.06 to 2.12 Å, and 5 atoms have between them formed 3 S–S bonds of 2.06 to 2.12 Å.", "Where this defect's charge is +4, +3 or +2, an atom has left its site, or a carrier lies some way off, so the defect has no clear centre. The size correction's point charge is then put at whichever of several places, among the defect's parts, makes the correction largest. One point charge describes so extended a defect only roughly, so those energies and their levels are less sure.", "At a charge of +4, +2 and 0 at least one starting structure didn't settle, or rearranged the whole cell, and is left out. At a charge of 0 or above, the vacancy's holes can bond the anions around it in many ways. So further starting structures brought those anions together, or moved one towards the empty site. The most promising new structures, if any, were also relaxed in r²SCAN+rVV10, and count where it finds them clearly lower. A still lower one isn't ruled out.", "HSE06 often makes so wide a gap too narrow, by a few tenths of an eV or, in the widest, by over 2 eV, so levels may lie further from one edge or both than is given, and one just inside the true gap may be missed."], "on_the_method": {"known_error": "This sort of defect wasn't checked systematically, but donors' levels deeper than 0.1 eV were 0.3 eV from measured ones on average, and anion vacancies' 0.5 eV."}}, "run_times": {"this_property": ["Our DFT code, r²SCAN single point, 2 runs (56 atoms): 15 s (2×2×2 k-mesh) and 43 s (3×3×3 k-mesh) on 16 vCPUs (AMD EPYC).", "Our DFT code, r²SCAN single point with band energies, 2 runs (56 atoms, 2×2×2 k-mesh): 27 s (bands at 4 k-points) and 60 s (bands at 35 k-points) on 16 vCPUs (AMD EPYC).", "Our DFT code, HSE06 single point with band energies (56 atoms, 4 k-points, bands at 1 k-point): 11 min on 32 vCPUs (Intel Xeon).", "Our DFT code, r²SCAN single point with band energies (56 atoms, 3×3×3 k-mesh, bands at 4 k-points): 83 s on 16 vCPUs (Intel Xeon).", "Our DFT code, r²SCAN DFPT Γ-point phonons, permittivity and Born charges with their ground state (56 atoms, 16 k-points, further k-points of its own for the field's response): 20 min on 16 vCPUs (Intel Xeon).", "pydefect, finite-size charge corrections, 64 runs: 2 to 5 s each on 4 vCPUs, summing to 2.7 min.", "Its runs, timed or not, include those on the perfect crystal, and the semilocal search for the defect's structures."]}}